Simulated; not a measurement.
{"formula": "Cs2RbSn2Br7", "space_group": "I4/mmm", "property": "relaxed structure and formation energy", "method": {"name": "r²SCAN+rVV10", "program": "dft"}, "notes": ["A learned potential took the relaxation's first steps, and DFT finished it. No distortion of lower symmetry was looked for, except any that an order of spins or orbitals brings, so the crystal may be unstable against one.", "The values with spin–orbit coupling rest on a further run, with no atom moved. All the others leave it out.", "The hull is built from a list of measured and predicted phases of these elements, in the same method. Most of those were relaxed by a learned potential and then loosely by DFT, which in a few left the potential's cell as it was.", "A label such as Br1 counts that element's sites, in the structure's order.", "The formation energy is relative to bcc Cs, bcc Rb, grey Sn and solid Br₂.", "Our list of phases has no other structure of this formula, so none was compared.", "With spin–orbit coupling a gap in r²SCAN+rVV10 is usually too narrow, so it needn't be nearer the real one than the gap without."], "caution": "Some of these results are doubtful; see the notes after them.", "structure": {"cell": {"a": 5.753, "c": 29.17}, "sites": [["Cs", "4e", 0, 0, 0.1791], ["Rb", "2a", 0, 0, 0], ["Sn", "4e", 0, 0, 0.3999], ["Br", "2b", 0, 0, 0.5], ["Br", "4e", 0, 0, 0.3005], ["Br", "8g", 0, 0.5, 0.0942]], "relaxed_in": "r²SCAN+rVV10", "before_relaxation": {"source": "a calculated one from the Alexandria database", "space_group": "I4/mmm", "cell": {"a": 5.88, "c": 29.791}, "sites": [["Cs", "4e", 0, 0, 0.1803], ["Rb", "2a", 0, 0, 0], ["Sn", "4e", 0, 0, 0.4], ["Br", "2b", 0, 0, 0.5], ["Br", "4e", 0, 0, 0.3017], ["Br", "8g", 0, 0.5, 0.0957]]}}, "values": {"formation_energy_eV_per_atom": -1.433, "energy_above_hull_meV_per_atom": 34, "cohesive_energy_eV_per_atom": 3.07, "band_gap_eV": 1.05, "gap_is_direct": true, "least_direct_gap_eV": 1.05, "density_g_per_cm3": 3.95, "volume_Å3_per_atom": 40.23, "magnetic_order": "none", "formation_energy_with_spin_orbit_eV_per_atom": -1.426, "band_gap_with_spin_orbit_eV": 0.84, "least_direct_gap_with_spin_orbit_eV": 0.84, "dimensions_of_bonding": 3, "is_polar": false, "nearest_neighbours_Å": {"Sn–Br": 2.88, "Cs–Br": 3.54, "Rb–Br": 3.98}, "neighbours": {"Cs": "9 Br (1 at 3.54, 4 at 3.79 and 4 at 4.11 Å)", "Rb": "12 Br (8 at 3.98 and 4 at 4.07 Å) [RbBr₁₂ cuboctahedron]", "Sn": "6 Br (4 at 2.88, 1 at 2.90 and 1 at 2.92 Å) [SnBr₆ octahedron, angles 87 to 93°]", "Br1": "2 Sn at 2.92 Å (180° apart) and 4 Rb at 4.07 Å", "Br2": "1 Sn at 2.90 Å and 5 Cs (1 at 3.54 and 4 at 4.11 Å)", "Br3": "2 Sn at 2.88 Å (173° apart), 2 Cs at 3.79 Å and 2 Rb at 3.98 Å"}, "lowest_mixture_of_other_formulas": [{"formula": "Cs4SnBr6", "space_group": "R-3c", "share_of_atoms": 0.349, "formation_energy_eV_per_atom": -1.741, "structure_is_by_analogy": true}, {"formula": "Rb3Sn2Br7", "space_group": "P2_1/c", "share_of_atoms": 0.333, "formation_energy_eV_per_atom": -1.453, "structure_is_by_analogy": true}, {"formula": "CsSn2Br5", "space_group": "I4/mcm", "share_of_atoms": 0.318, "formation_energy_eV_per_atom": -1.18, "structure_is_from": "the Materials Project"}], "energy_above_that_mixture_meV_per_atom": 34}, "notes_on_the_results": {"notes": ["Through its 6 Br, Sn shares corners with 5 Sn (Sn–Br–Sn 173 to 180°). That count leaves out Cs and Rb.", "No moments survive from a start with parallel spins.", "The band gap is direct, at the zone-boundary point k = (0.5, 0.5, 0). Here k is in the reciprocal axes of the conventional cell.", "At its size, the gap in r²SCAN+rVV10 is typically 20 to 40% too narrow, by our tests, and can be under half the real one."], "on_the_method": {"known_error": "On compounds with a large volume per atom in our tests, it missed measured formation enthalpies by 0.06 eV per atom and volumes by 1.7% on average. Its competing phases and elements may have used any of our builds. Put on one zero, their energies agreed within 0.13 meV per atom in nine of ten, but about one magnetic run in fifty ended in another state."}}, "run_times": {"relaxation_and_ground_state": ["The learned potential PET-MAD, first guess at the structure, which DFT may not use (12 atoms): 11 s on 4 vCPUs (Intel Xeon).", "r²SCAN+rVV10 single point, 2 runs (12 atoms, 25 k-points): 13 s and 18 s (spin-polarised) on 4 vCPUs (Intel Xeon).", "r²SCAN+rVV10 relaxation (12 atoms, 25 k-points, 6 steps): 28 s on 4 vCPUs (Intel Xeon).", "r²SCAN+rVV10 relaxation (12 atoms, 100 k-points, 3 steps): 10 s on 16 vCPUs (Intel Xeon).", "r²SCAN+rVV10 single point with band energies (12 atoms, 25 k-points, bands at 26 k-points): 3 s on 16 vCPUs (AMD EPYC).", "r²SCAN+rVV10 single point with band energies, 2 runs (12 atoms, 25 k-points): 15 s (bands at 8 k-points) and 16 s (bands at 7 k-points) on 4 vCPUs (Intel Xeon).", "r²SCAN+rVV10+SOC single point with band energies, 2 runs (12 atoms, 25 k-points): 12 s (bands at 7 k-points) and 14 s (with a search for the band edges over many further k-points) on 16 vCPUs (Intel Xeon).", "Together these used 17 vCPU-minutes."]}}